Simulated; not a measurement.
{"material": "amorphous Si₇₈H₁₆N₆ at 2.285 g/cm³", "family": "covalent amorphous films", "design": {"base": "Si", "second": "N", "second_percent": 6, "third": "H", "third_percent": 16, "fourth": null, "fourth_percent": 0, "packing": 99}, "nominal_atomic_percent": {"H": 16.0, "N": 6.0, "Si": 78.0}, "method": "One cell of this glass, which learned potentials quenched from the melt and DFT then relaxed. One cell's values scatter about the glass's. Springs hindered gas molecules from forming while it was hot, and where there is Si they also hinder any O from bonding to C or H. The density is an input. So fast a quench leaves far more dangling bonds than a real film has, and the composition may really crystallise or unmix. VASP then calculated the cells in r²SCAN+rVV10 at one k-point, without spin. A learned potential proposes how the ions follow a strain or a field, and directions in which it slides are pinned. That can leave one cell's modulus a fifth too high. The moduli are Voigt's averages, an upper bound. Neighbours are counted within 0.4 Å of the sum of their covalent radii but not across four-membered rings, and their means are over the atoms other than hydrogen. The mean bond length averages each kind of bond's median, and leaves out bonds to hydrogen. The formation energy is from the elements' crystals and molecules, with no correction. The electrons' responses are plain r²SCAN's. The spectrum is of independent electrons on a finer mesh, with the empty bands raised by HSE06's shift. The index is at 633 nm, from ε∞ in a finite field, with that spectrum's dispersion.", "check_against_measurements": {"summary": "Against measurements on deposited films, at their measured densities, this method's mean error, and its root-mean-square error in a change, were: Young's modulus 15% high and 31% (9 cases, and 4 with no value); index 31% high and 76% (10 cases, and 7 with no value); dielectric constant κ 4% low and 23% (13 cases, and 1 with no value). Over amorphous materials of all sorts, they were 1% high and 2% for 50 bond lengths, and 1% high and 13% for 53 coordination numbers. The index did no better than predicting no change. No formation energy or thermal conductivity was compared.", "properties": {"Young's modulus": {"bar": "missed, with an error in a change of 31%, against a bar of 22% and 143% for predicting no change", "least_change_taken_as_resolved": "37%"}, "dielectric constant κ": {"bar": "missed, with an error in a change of 23%, against a bar of 15% and 40% for predicting no change", "least_change_taken_as_resolved": "27%"}, "mean bond length": {"bar": "missed, with an error in a change of 2.7% among films, against a bar of 2% and 22% for predicting no change", "least_change_taken_as_resolved": "4%"}, "mean coordination number": {"bar": "missed, with an error in a change of 13% (15% among films), against a bar of 10% and 69% for predicting no change", "least_change_taken_as_resolved": "17%"}}, "failed": {"refractive index": "an error in a change of 76%, against a bar of 3.5% and 18% for predicting no change"}}, "atoms_in_the_cell": {"H": 18, "N": 6, "Si": 87}, "density_g_per_cm3": 2.285, "youngs_modulus_gpa": 97.331, "mean_coordination": 3.957, "mean_bond_length_angstrom": 2.271, "formation_energy_ev_per_atom": 0.15, "pressure_gpa": 3.999, "bulk_modulus_gpa": 72.174, "shear_modulus_gpa": 38.162, "hse06_gap_between_levels_at_gamma_ev": 0.468, "failures": ["It gave no response to a field. Its gap in r²SCAN is under 0.25 eV, which is too narrow for a finite field."], "structure_from_the_learned_potential": {"cubic_cell_side_angstrom": 12.276, "positions_angstrom": {"H": [[5.82, 8.7, 4.136], [7.624, 8.677, 5.545], [6.133, 7.536, 2.36], [7.318, 6.924, 6.731], [8.693, 3.461, 8.101], [4.167, 7.126, 10.689], [8.306, 6.87, 10.735], [4.917, 5.986, 1.128], [4.54, 3.597, 11.309], [3.552, 3.61, 5.721], [4.045, 8.929, 2.477], [6.791, 5.081, 9.838], [9.96, 5.59, 9.094], [5.239, 9.096, 0.641], [6.167, 4.389, 0.405], [8.439, 5.062, 0.303], [7.712, 7.453, 8.95], [6.498, 7.17, 12.183]], "N": [[11.705, 11.803, 9.034], [12.225, 7.12, 11.292], [10.347, 1.52, 10.164], [4.283, 1.339, 0.259], [12.124, 9.573, 10.046], [3.159, 11.546, 1.856]], "Si": [[1.288, 8.557, 5.405], [9.843, 0.275, 3.358], [2.337, 9.365, 12.038], [10.706, 10.539, 9.772], [12.026, 10.094, 2.566], [7.977, 11.309, 3.9], [9.893, 2.666, 3.706], [1.355, 2.462, 3.72], [5.814, 10.427, 0.327], [2.309, 4.446, 0.488], [10.446, 4.729, 10.215], [2.957, 2.211, 1.03], [9.332, 10.033, 8.001], [5.875, 3.018, 3.958], [1.082, 6.654, 10.07], [0.205, 2.411, 7.845], [3.498, 5.52, 3.947], [1.447, 4.594, 4.634], [11.358, 11.247, 4.491], [5.907, 4.688, 8.7], [8.638, 9.19, 4.583], [3.529, 6.045, 1.634], [7.15, 1.776, 11.163], [7.327, 12.207, 9.777], [5.675, 11.458, 6.756], [6.878, 6.364, 2.888], [7.838, 7.728, 11.849], [0.985, 0.278, 4.386], [9.278, 2.778, 10.801], [10.326, 2.466, 0.604], [4.814, 2.152, 11.095], [3.701, 2.132, 3.254], [0.26, 6.124, 3.265], [10.591, 6.227, 4.508], [2.287, 1.424, 7.695], [2.236, 11.589, 11.016], [7.46, 8.901, 8.775], [0.143, 4.362, 6.603], [6.947, 2.266, 5.87], [3.94, 11.88, 0.305], [8.769, 12.267, 7.908], [11.734, 2.999, 2.308], [1.105, 0.765, 0.235], [7.467, 1.141, 1.123], [9.614, 0.339, 1.014], [3.026, 8.03, 10.331], [7.329, 4.763, 1.252], [1.42, 11.727, 2.162], [9.551, 10.875, 11.764], [10.43, 9.637, 6.002], [5.624, 9.257, 7.418], [4.271, 12.158, 3.067], [6.77, 5.543, 6.689], [11.582, 7.624, 6.141], [0.118, 8.819, 11.572], [5.718, 5.229, 4.587], [0.139, 4.93, 1.304], [1.058, 8.323, 3.132], [0.804, 10.778, 9.231], [3.498, 8.842, 8.254], [2.334, 11.965, 6.153], [2.129, 4.649, 10.458], [3.401, 0.867, 9.665], [5.734, 2.505, 7.829], [7.475, 9.992, 10.979], [2.82, 6.736, 7.481], [5.376, 0.354, 8.658], [11.73, 1.833, 11.246], [7.776, 2.93, 2.565], [1.767, 10.038, 7.235], [8.414, 3.883, 6.689], [9.607, 7.459, 1.046], [10.803, 0.934, 8.601], [0.476, 6.421, 7.796], [2.911, 8.297, 1.757], [4.847, 8.87, 5.24], [11.071, 6.056, 12.053], [6.397, 11.683, 2.215], [3.2, 7.292, 5.312], [7.586, 0.08, 5.927], [4.162, 11.108, 5.09], [10.338, 4.158, 5.485], [10.755, 9.422, 0.782], [8.958, 7.288, 3.275], [3.606, 4.92, 8.679], [0.224, 3.513, 9.886], [3.628, 3.173, 7.145]]}}, "structure_relaxed_by_dft": {"cubic_cell_side_angstrom": 12.276, "positions_angstrom": {"H": [[5.832, 8.685, 4.123], [7.598, 8.699, 5.564], [6.117, 7.525, 2.331], [7.289, 6.958, 6.684], [8.612, 3.485, 8.092], [4.141, 7.081, 10.726], [8.341, 6.915, 10.744], [4.915, 5.95, 1.134], [4.529, 3.648, 11.284], [3.515, 3.68, 5.737], [4.107, 8.913, 2.499], [6.846, 5.116, 9.807], [9.947, 5.568, 9.058], [5.188, 9.126, 0.605], [6.196, 4.359, 0.386], [8.471, 5.064, 0.327], [7.779, 7.408, 8.886], [6.481, 7.077, 12.168]], "N": [[11.72, 11.81, 9.023], [12.228, 7.136, 11.333], [10.344, 1.489, 10.159], [4.299, 1.381, 0.266], [12.134, 9.6, 10.087], [3.149, 11.543, 1.855]], "Si": [[1.266, 8.568, 5.427], [9.842, 0.253, 3.363], [2.348, 9.364, 12.042], [10.709, 10.565, 9.797], [12.015, 10.098, 2.572], [7.966, 11.288, 3.898], [9.883, 2.633, 3.737], [1.31, 2.433, 3.783], [5.828, 10.437, 0.318], [2.273, 4.446, 0.473], [10.427, 4.741, 10.21], [2.917, 2.222, 1.003], [9.336, 10.029, 8.029], [5.828, 3.006, 3.943], [1.07, 6.672, 10.086], [0.222, 2.416, 7.828], [3.467, 5.54, 3.926], [1.418, 4.613, 4.605], [11.333, 11.217, 4.52], [5.925, 4.717, 8.699], [8.627, 9.176, 4.598], [3.515, 6.056, 1.606], [7.189, 1.78, 11.148], [7.353, 12.198, 9.755], [5.677, 11.461, 6.756], [6.852, 6.35, 2.872], [7.779, 7.748, 11.846], [0.961, 0.244, 4.428], [9.314, 2.781, 10.818], [10.424, 2.415, 0.591], [4.861, 2.205, 11.112], [3.655, 2.109, 3.248], [0.239, 6.174, 3.253], [10.572, 6.21, 4.511], [2.311, 1.434, 7.695], [2.293, 11.565, 11.001], [7.486, 8.857, 8.773], [0.166, 4.382, 6.599], [6.924, 2.257, 5.844], [3.983, 11.921, 0.338], [8.784, 0.006, 7.877], [11.727, 3.006, 2.357], [1.142, 0.722, 0.202], [7.484, 1.104, 1.111], [9.643, 0.317, 1.011], [3.027, 8.008, 10.339], [7.347, 4.742, 1.25], [1.404, 11.738, 2.167], [9.522, 10.852, 11.777], [10.418, 9.623, 6.03], [5.673, 9.247, 7.41], [4.267, 12.153, 3.081], [6.74, 5.579, 6.658], [11.563, 7.61, 6.156], [0.114, 8.839, 11.613], [5.688, 5.228, 4.568], [0.107, 4.937, 1.317], [1.084, 8.359, 3.145], [0.808, 10.772, 9.22], [3.552, 8.847, 8.27], [2.359, 11.954, 6.173], [2.092, 4.658, 10.45], [3.452, 0.896, 9.67], [5.734, 2.544, 7.811], [7.466, 10.017, 10.957], [2.829, 6.743, 7.499], [5.406, 0.39, 8.643], [11.787, 1.774, 11.204], [7.76, 2.901, 2.565], [1.809, 10.022, 7.255], [8.377, 3.906, 6.667], [9.559, 7.45, 1.045], [10.814, 0.934, 8.572], [0.483, 6.432, 7.812], [2.948, 8.329, 1.774], [4.867, 8.854, 5.239], [11.052, 6.065, 12.068], [6.388, 11.67, 2.216], [3.184, 7.299, 5.324], [7.602, 0.081, 5.919], [4.172, 11.085, 5.082], [10.339, 4.132, 5.498], [10.722, 9.41, 0.824], [8.938, 7.266, 3.283], [3.616, 4.945, 8.708], [0.205, 3.503, 9.888], [3.62, 3.216, 7.148]]}}, "run_times": ["melt and quenches on learned NEPs in LAMMPS, and an anneal on PET-MAD-S 1.6, 6 runs (110 to 117 atoms): 2,307 to 2,559 s each on 4 vCPUs (Intel Xeon).", "r²SCAN+rVV10 relaxation in VASP, 6 runs (110 to 117 atoms): 421 to 1,848 s each on 16 vCPUs (AMD EPYC).", "r²SCAN response to a field in VASP, 2 runs (110 to 117 atoms): 1,218 to 2,820 s each on 16 vCPUs (AMD EPYC, Intel Xeon).", "r²SCAN+rVV10 force constants in VASP, 2 runs (110 to 117 atoms): 552 to 840 s each on 16 vCPUs (AMD EPYC, Intel Xeon).", "r²SCAN+rVV10 elastic constants in VASP, 6 runs (110 to 117 atoms): 909 to 1,994 s each on 16 vCPUs (AMD EPYC, Intel Xeon).", "HSE06 levels in VASP, 4 runs (110 to 117 atoms): 107 to 155 s each on 16 vCPUs (AMD EPYC, Intel Xeon).", "r²SCAN optical spectrum in VASP, 4 runs (110 to 117 atoms): 605 to 855 s each on 16 vCPUs (AMD EPYC).", "r²SCAN response to a field in VASP, with no result, 2 runs: 103 to 109 s each on 16 vCPUs (AMD EPYC)."]}